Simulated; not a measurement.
{"formula": "MgGeO3", "space_group": "Pbca", "property": "point defect", "of": {"defect": "Al on Ge's site", "site": ["Ge", "8c", 0.1939, 0.0278, 0.8398]}, "method": {"name": "HSE06 supercell at one k-point, with the atoms held where r²SCAN left them after a search in PBEsol, and corrected for its size", "program": "VASP 6.6.1, with our DFT code for the band gap and the permittivities, and pydefect 0.10.1 for the correction", "known_error": "Only two deep acceptors' levels were checked, which were 0.06 and 0.13 eV deeper than measured."}, "notes": ["Only the nearest neighbours are listed, so longer bonds may be left out.", "The remaining notes are on the crystal's structure and ground state.", "A real form can lie above another if it is made at high pressure or temperature. DFT can also misrank two forms, as r²SCAN puts rutile above anatase, and hcp Co above bcc.", "The gap in r²SCAN is typically 20 to 30% too narrow, by our tests."], "caution": "Some of these results are doubtful; see the notes after them.", "structure": {"cell": {"a": 5.344, "b": 18.852, "c": 8.947}, "sites": [["Mg", "8c", 0.1506, 0.1233, 0.1569], ["Mg", "8c", 0.1583, 0.1222, 0.5115], ["Ge", "8c", 0.0406, 0.7293, 0.6547], ["Ge", "8c", 0.1939, 0.0278, 0.8398], ["O", "8c", 0.0195, 0.6791, 0.1596], ["O", "8c", 0.0335, 0.6871, 0.4853], ["O", "8c", 0.1283, 0.5557, 0.678], ["O", "8c", 0.1616, 0.1931, 0.7085], ["O", "8c", 0.1696, 0.5696, 0.988], ["O", "8c", 0.184, 0.5647, 0.3379]], "relaxed_in": "r²SCAN", "starting_structure": "a calculated one from the Materials Project"}, "values": {"host_band_gap_eV": 4.99, "stable_charges": [0, -1], "transition_levels": [{"charges": "0/-1", "above_valence_band_eV": 1.36, "below_conduction_band_eV": 3.63}]}, "ground_state": {"method": "r²SCAN", "program": "our DFT code", "energy_above_hull_meV_per_atom": 6, "magnetic_order": "none"}, "notes_on_the_results": {"notes": ["Charges from +1 to −1 were calculated, in a supercell of 160 atoms whose images lie 10.4 Å apart. There, at one mean-value k-point, away from Γ, VASP relaxed eight defect structures with PBEsol, and then, with r²SCAN, the best at each charge that the defect held. A relaxation stops, often at its first step in the second functional, once it is predicted to gain under 4 meV more in the first or 8 meV in the second, and that gain is counted. One that runs out of steps may have up to 50 meV left. The size correction (after Kumagai and Oba) uses a static permittivity of 7.6 to 8.0 by axis. Of two sites it is on the one that is lowest at a charge of −1, by 0.19 eV in PBEsol. Its other charges were started only there, and on another site its levels may differ.", "VASP then ran HSE06 on two of the defect's structures and on the perfect cell, with the atoms held. Those are the states that were stable in r²SCAN or might become so, and the hybrid hasn't tested any other charge. The valence-band top is the perfect cell's highest level, moved by r²SCAN's step from its k-point to the true top, and the gap of 5.0 eV is HSE06's by our DFT code.", "As the Fermi level rises through the gap, the defect's charge goes from 0 to −1. (0/−1) lies 1.36 eV above the valence-band top and 3.63 eV below the conduction-band bottom. No positive state was found to be stable in the gap.", "Counting from the valence-band top, the study from r²SCAN's energies, in the same gap, has (0/−1) at 1.52 eV.", "At a charge of −1, it has 4 O at 1.71 to 1.82 Å, where Ge had 4 O at 1.71 to 1.81 Å. At a charge of 0, with one unpaired electron and 72% of the atoms' spin on one O, it has 4 O at 1.73 to 1.79 Å, where Ge had 4 O at 1.71 to 1.81 Å.", "At a charge of 0, HSE06 leaves a force of 1.0 eV/Å, net of any in the perfect cell, on an atom, so that state might gain up to some tenths of an eV by relaxing.", "HSE06 often makes so wide a gap too narrow, by a few tenths of an eV or, in the widest, by over 2 eV, so levels may lie further from one edge or both than is given, and one just inside the true gap may be missed.", "The remaining notes are on the crystal's structure and ground state.", "The crystal lies 6 meV per atom above another structure of this formula, a measured one (COD 9000963) in space group C2/c."]}, "run_times": {"this_property": ["Our DFT code, r²SCAN single point (80 atoms, 12 k-points): 13 s on 16 vCPUs (AMD EPYC).", "Our DFT code, HSE06 single point (80 atoms, 8 k-points): 3.9 min on 32 vCPUs (AMD EPYC).", "Our DFT code, r²SCAN single point with band energies (80 atoms, 24 k-points, bands at 4 k-points): 32 s on 16 vCPUs (AMD EPYC).", "Our DFT code, r²SCAN DFPT Γ-point phonons, permittivity and Born charges with their ground state (80 atoms, 12 k-points, further k-points of its own for the field's response): 18 min on 16 vCPUs (Intel Xeon).", "pydefect, finite-size charge corrections, 9 runs: 2 to 4 s each on 4 vCPUs, summing to 27 s.", "Its runs, timed or not, include those on the perfect crystal, and the semilocal search for the defect's structures."]}}